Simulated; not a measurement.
{"series": "Added H atoms in amorphous In–Ga–Zn oxide (In:Ga:Zn = 4:1:1)", "what_changes": "the site", "about": "These values are gathered from the members' own records, and the series may have further members that aren't given here. A pair of members is compared in the methods that have both. The methods disagree on it if two put it in opposite orders, each by more than any stated margin, and it's otherwise too close to tell if one is within that margin. Signs are counted likewise. A percentage is null where the mean size is within the margin. Agreement between methods doesn't show that they're right.", "quantities": [{"quantity": "the level (+1/−1) from the conduction edge, in eV", "methods_and_checks": ["Plane-wave PAW DFT, in periodic amorphous cells of about 72 metal atoms that a learned potential quenched and r²SCAN relaxed. r²SCAN found the structures, and the hybrids are single points there. DD-PBE0 has 1/ε∞ of exact exchange, and HISS is a double range-separated hybrid. \"HSE06, relaxed\" is no single point, but has each structure converged again in HSE06. At each charge DFT relaxed starting structures about the site, and for a full shell that stayed there a learned potential proposed more. The lowest form at the site was taken, which needn't be the lowest in the cell. Where hops were searched, it then settled, step by step, into any lower minimum that it reaches with its electrons kept, either over less than 0.2 eV or, if that minimum is no hop away, by a way no higher than its lowest hop. Values are for the settled form unless they say otherwise. H was searched throughout one sphere, of radius 3.5 Å about an O, so its forms lie at different places. At +1 it's a hydroxyl. At −1 it was searched as H⁻ on metal, and separately as a hydroxyl beside two electrons that metals trap within 4.2 Å of the H, and a level takes the lower of those in each method unless it says otherwise. That second search mostly began by drawing two metals together as the O between them made way. It had no learned potential, hops or settling, so how fast its form arises is unknown, and charge 0 wasn't started from it. A formation energy has the Fermi level at the conduction edge, counts O from ½O₂ and H from ½H₂ at rest, and has Kumagai and Oba's correction for a charge's images. A level (q/q′) is the Fermi level at which those charges tie. Levels are counted from the same method's conduction edge in the perfect cell, with its atoms at rest, so a negative one is in the gap and a positive one in the band. A site that has no such form, as one that traps nothing, has no value. From each method's conduction edge, 29 levels lay on average 0.57 eV higher in r²SCAN than in the RPA with G₀W₀'s edge, and 0.40 higher in HSE06 (19 and 14% of G₀W₀'s gap). DD-PBE0's and HISS's differed from the RPA's by 2 and 5% of it (root mean squares), though their gaps are 17% wider. In a larger sample r²SCAN's offset from the RPA was about 60% greater in Ga₂O₃ than in In-rich films, and HSE06's 35% (from seven and eight levels), so both probably understate a fall in levels with Ga. Shallow forms may ionise in a larger cell, and are commonest in films with little Ga. We found no measured thermodynamic level or formation energy of this defect in an amorphous film, so those and their trends with composition are unchecked. r²SCAN and HSE06 make H a shallow donor in crystalline ZnO, In₂O₃ and β-Ga₂O₃, as H or muonium is observed to be, while DD-PBE0 and HISS put its (+1/−1) level 0.3 eV under β-Ga₂O₃'s conduction edge. In dense amorphous InGaZnO₄ each method makes the lowest H⁺ stabler than the lowest H⁻ up to the conduction edge, in all eight cells, and in HSE06 no neutral atom was stable at any of 58 sites, as measured carriers and muons imply. A hydroxyl beside two trapped electrons, which was searched after that check, is stabler than the cell's lowest H⁺ at the edge in one of them in DD-PBE0 and HISS, and in none in r²SCAN or HSE06. With no bar set, H⁻'s filled level there (at the 50 or so sites where it stood out from the valence band) was on average 27% shallower in HSE06 than a measured state that grows with H but may be OH's, and 3 to 6% deeper in HISS and DD-PBE0. Five of hydrogen's harmonic wavenumbers in crystalline ZnO and In₂O₃ were 5.3% from measured ones in r²SCAN (root mean square, with the stretches' anharmonicity taken out), which just misses our bar of 5%. HSE06's gap of amorphous InGaZnO₄ is 21% under measured ones, and DD-PBE0's and HISS's are 8 to 9% over."], "members": [{"member": "cell 1, site 126", "note": "Its trapped form is shallow in r²SCAN.", "r²SCAN": 1.12, "HSE06": 0.99, "DD-PBE0": 0.67, "HISS": 0.69, "HSE06, relaxed": 0.94}, {"member": "cell 1, site 134", "note": "Its trapped form is shallow in r²SCAN.", "r²SCAN": 1.23, "HSE06": 1.2, "DD-PBE0": 0.89, "HISS": 1.09}, {"member": "cell 1, site 140", "note": "Its trapped form is shallow in r²SCAN.", "r²SCAN": 1.1, "HSE06": 0.92, "DD-PBE0": 0.59, "HISS": 0.55, "HSE06, relaxed": 0.85}, {"member": "cell 1, site 98", "r²SCAN": 1.07, "HSE06": 0.86, "DD-PBE0": 0.53}, {"member": "cell 2, site 130", "note": "Its trapped form is shallow in r²SCAN.", "HSE06": 0.76, "HISS": 0.33, "HSE06, relaxed": 0.73}, {"member": "cell 2, site 136", "r²SCAN": 1.22, "HSE06": 1.06, "DD-PBE0": 0.72, "HISS": 0.57, "HSE06, relaxed": 1.01}, {"member": "cell 2, site 167", "r²SCAN": 0.76, "HSE06": 0.65, "DD-PBE0": 0.32, "HISS": 0.45, "HSE06, relaxed": 0.6}, {"member": "cell 2, site 171", "r²SCAN": 0.83, "HSE06": 0.75, "HISS": 0.52, "HSE06, relaxed": 0.7}, {"member": "cell 3, site 163", "note": "Its trapped form is shallow in r²SCAN.", "r²SCAN": 0.89, "HSE06": 0.71, "DD-PBE0": 0.39, "HISS": 0.4, "HSE06, relaxed": 0.66}, {"member": "cell 3, site 165", "r²SCAN": 1.29, "HSE06": 1.15, "DD-PBE0": 0.82, "HISS": 0.74, "HSE06, relaxed": 1.11}, {"member": "cell 3, site 166", "r²SCAN": 1.03, "HSE06": 0.85, "DD-PBE0": 0.52, "HISS": 0.46, "HSE06, relaxed": 0.79}, {"member": "cell 3, site 84", "r²SCAN": 1.0, "HSE06": 0.85, "DD-PBE0": 0.52, "HISS": 0.59, "HSE06, relaxed": 0.79}, {"member": "cell 4, site 133", "note": "Its trapped form is shallow in r²SCAN.", "r²SCAN": 0.86, "HSE06": 0.7, "DD-PBE0": 0.38, "HSE06, relaxed": 0.65}, {"member": "cell 4, site 160", "note": "Its trapped form is shallow in r²SCAN.", "r²SCAN": 1.35, "HSE06": 1.28, "HISS": 1.01, "HSE06, relaxed": 1.23}, {"member": "cell 4, site 168", "note": "Its trapped form is shallow in r²SCAN.", "r²SCAN": 0.88, "HSE06": 0.7, "DD-PBE0": 0.39, "HISS": 0.38, "HSE06, relaxed": 0.64}, {"member": "cell 4, site 98", "r²SCAN": 1.41, "HSE06": 1.24, "DD-PBE0": 0.91, "HISS": 0.86, "HSE06, relaxed": 1.2}, {"member": "cell 5, site 103", "note": "Its trapped form is shallow in r²SCAN.", "r²SCAN": 1.08, "HSE06": 1.01, "HISS": 0.78}, {"member": "cell 5, site 151", "note": "Its trapped form is shallow in r²SCAN.", "r²SCAN": 1.25, "HSE06": 1.15, "DD-PBE0": 0.82, "HISS": 0.76, "HSE06, relaxed": 1.11}, {"member": "cell 5, site 157", "HSE06": 0.83, "DD-PBE0": 0.5, "HISS": 0.45, "HSE06, relaxed": 0.8}, {"member": "cell 5, site 165", "r²SCAN": 0.95, "HSE06": 0.78, "DD-PBE0": 0.46, "HISS": 0.52, "HSE06, relaxed": 0.75}, {"member": "cell 6, site 143", "r²SCAN": 0.99, "HSE06": 0.69, "DD-PBE0": 0.36, "HISS": 0.23}, {"member": "cell 6, site 170", "r²SCAN": 1.18, "HSE06": 1.0, "HISS": 0.73, "HSE06, relaxed": 0.94}, {"member": "cell 6, site 173", "note": "Its trapped form is shallow in r²SCAN.", "r²SCAN": 1.51, "HSE06": 1.38, "DD-PBE0": 1.06, "HISS": 1.18, "HSE06, relaxed": 1.32}, {"member": "cell 6, site 86", "note": "Its trapped form is shallow in r²SCAN.", "r²SCAN": 1.22, "HSE06": 1.08, "DD-PBE0": 0.76, "HISS": 0.71, "HSE06, relaxed": 1.03}, {"member": "cell 7, site 106", "r²SCAN": 0.8, "HSE06": 0.66, "DD-PBE0": 0.34, "HSE06, relaxed": 0.63}, {"member": "cell 7, site 130", "r²SCAN": 0.83, "HSE06": 0.71, "DD-PBE0": 0.39, "HISS": 0.49, "HSE06, relaxed": 0.67}, {"member": "cell 7, site 164", "note": "Its trapped form is shallow in r²SCAN.", "r²SCAN": 0.98, "HSE06": 0.69, "DD-PBE0": 0.35, "HISS": 0.24, "HSE06, relaxed": 0.64}, {"member": "cell 7, site 169", "r²SCAN": 1.12, "HSE06": 0.93, "DD-PBE0": 0.61, "HISS": 0.63, "HSE06, relaxed": 0.88}]}, {"quantity": "the level (+1/−1) from the conduction edge once each charge has made the most downhill of its lowest few hops, if any, in eV", "methods_and_checks": ["Plane-wave PAW DFT, in periodic amorphous cells of about 72 metal atoms that a learned potential quenched and r²SCAN relaxed. r²SCAN found the structures, and the hybrids are single points there. DD-PBE0 has 1/ε∞ of exact exchange, and HISS is a double range-separated hybrid. \"HSE06, relaxed\" is no single point, but has each structure converged again in HSE06. At each charge DFT relaxed starting structures about the site, and for a full shell that stayed there a learned potential proposed more. The lowest form at the site was taken, which needn't be the lowest in the cell. Where hops were searched, it then settled, step by step, into any lower minimum that it reaches with its electrons kept, either over less than 0.2 eV or, if that minimum is no hop away, by a way no higher than its lowest hop. Values are for the settled form unless they say otherwise. H was searched throughout one sphere, of radius 3.5 Å about an O, so its forms lie at different places. At +1 it's a hydroxyl. At −1 it was searched as H⁻ on metal, and separately as a hydroxyl beside two electrons that metals trap within 4.2 Å of the H, and a level takes the lower of those in each method unless it says otherwise. That second search mostly began by drawing two metals together as the O between them made way. It had no learned potential, hops or settling, so how fast its form arises is unknown, and charge 0 wasn't started from it. A formation energy has the Fermi level at the conduction edge, counts O from ½O₂ and H from ½H₂ at rest, and has Kumagai and Oba's correction for a charge's images. A level (q/q′) is the Fermi level at which those charges tie. Levels are counted from the same method's conduction edge in the perfect cell, with its atoms at rest, so a negative one is in the gap and a positive one in the band. A site that has no such form, as one that traps nothing, has no value. From each method's conduction edge, 29 levels lay on average 0.57 eV higher in r²SCAN than in the RPA with G₀W₀'s edge, and 0.40 higher in HSE06 (19 and 14% of G₀W₀'s gap). DD-PBE0's and HISS's differed from the RPA's by 2 and 5% of it (root mean squares), though their gaps are 17% wider. In a larger sample r²SCAN's offset from the RPA was about 60% greater in Ga₂O₃ than in In-rich films, and HSE06's 35% (from seven and eight levels), so both probably understate a fall in levels with Ga. Shallow forms may ionise in a larger cell, and are commonest in films with little Ga. We found no measured thermodynamic level or formation energy of this defect in an amorphous film, so those and their trends with composition are unchecked. r²SCAN and HSE06 make H a shallow donor in crystalline ZnO, In₂O₃ and β-Ga₂O₃, as H or muonium is observed to be, while DD-PBE0 and HISS put its (+1/−1) level 0.3 eV under β-Ga₂O₃'s conduction edge. In dense amorphous InGaZnO₄ each method makes the lowest H⁺ stabler than the lowest H⁻ up to the conduction edge, in all eight cells, and in HSE06 no neutral atom was stable at any of 58 sites, as measured carriers and muons imply. A hydroxyl beside two trapped electrons, which was searched after that check, is stabler than the cell's lowest H⁺ at the edge in one of them in DD-PBE0 and HISS, and in none in r²SCAN or HSE06. With no bar set, H⁻'s filled level there (at the 50 or so sites where it stood out from the valence band) was on average 27% shallower in HSE06 than a measured state that grows with H but may be OH's, and 3 to 6% deeper in HISS and DD-PBE0. Five of hydrogen's harmonic wavenumbers in crystalline ZnO and In₂O₃ were 5.3% from measured ones in r²SCAN (root mean square, with the stretches' anharmonicity taken out), which just misses our bar of 5%. HSE06's gap of amorphous InGaZnO₄ is 21% under measured ones, and DD-PBE0's and HISS's are 8 to 9% over."], "members": [{"member": "cell 1, site 126", "note": "Its trapped form is shallow in r²SCAN.", "r²SCAN": 1.16, "HSE06": 1.04, "DD-PBE0": 0.72, "HISS": 0.74, "HSE06, relaxed": 0.99}, {"member": "cell 1, site 134", "note": "Its trapped form is shallow in r²SCAN.", "r²SCAN": 1.23, "HSE06": 1.2, "DD-PBE0": 0.89, "HISS": 0.99}, {"member": "cell 1, site 140", "note": "Its trapped form is shallow in r²SCAN.", "r²SCAN": 1.1, "HSE06": 0.92, "DD-PBE0": 0.59, "HISS": 0.55, "HSE06, relaxed": 0.85}, {"member": "cell 1, site 98", "r²SCAN": 1.07, "HSE06": 0.86, "DD-PBE0": 0.53}, {"member": "cell 2, site 130", "note": "Its trapped form is shallow in r²SCAN.", "r²SCAN": 1.05, "HSE06": 0.9, "DD-PBE0": 0.58, "HISS": 0.65, "HSE06, relaxed": 0.87}, {"member": "cell 2, site 136", "r²SCAN": 1.22, "HSE06": 1.06, "DD-PBE0": 0.72, "HISS": 0.57, "HSE06, relaxed": 1.01}, {"member": "cell 2, site 167", "r²SCAN": 0.76, "HSE06": 0.65, "DD-PBE0": 0.32, "HISS": 0.45, "HSE06, relaxed": 0.6}, {"member": "cell 2, site 171", "r²SCAN": 0.83, "HSE06": 0.75, "HISS": 0.52, "HSE06, relaxed": 0.7}, {"member": "cell 3, site 163", "note": "Its trapped form is shallow in r²SCAN.", "r²SCAN": 0.89, "HSE06": 0.71, "DD-PBE0": 0.39, "HISS": 0.4, "HSE06, relaxed": 0.66}, {"member": "cell 3, site 165", "r²SCAN": 1.37, "HSE06": 1.18, "DD-PBE0": 0.85, "HISS": 0.74, "HSE06, relaxed": 1.13}, {"member": "cell 3, site 166", "r²SCAN": 1.03, "HSE06": 0.85, "DD-PBE0": 0.52, "HISS": 0.46, "HSE06, relaxed": 0.79}, {"member": "cell 3, site 84", "r²SCAN": 1.05, "HSE06": 0.85, "DD-PBE0": 0.53, "HISS": 0.56, "HSE06, relaxed": 0.81}, {"member": "cell 4, site 133", "note": "Its trapped form is shallow in r²SCAN.", "r²SCAN": 0.86, "HSE06": 0.7, "DD-PBE0": 0.38, "HSE06, relaxed": 0.65}, {"member": "cell 4, site 160", "note": "Its trapped form is shallow in r²SCAN.", "r²SCAN": 1.35, "HSE06": 1.28, "HSE06, relaxed": 1.23}, {"member": "cell 4, site 168", "note": "Its trapped form is shallow in r²SCAN.", "r²SCAN": 0.88, "HSE06": 0.7, "DD-PBE0": 0.39, "HISS": 0.38, "HSE06, relaxed": 0.64}, {"member": "cell 4, site 98", "r²SCAN": 1.41, "HSE06": 1.24, "DD-PBE0": 0.91, "HISS": 0.86, "HSE06, relaxed": 1.2}, {"member": "cell 5, site 103", "note": "Its trapped form is shallow in r²SCAN.", "r²SCAN": 1.08, "HSE06": 1.01, "HISS": 0.78}, {"member": "cell 5, site 151", "note": "Its trapped form is shallow in r²SCAN.", "r²SCAN": 1.25, "HSE06": 1.15, "DD-PBE0": 0.82, "HISS": 0.76, "HSE06, relaxed": 1.11}, {"member": "cell 5, site 157", "HSE06": 0.83, "DD-PBE0": 0.5, "HISS": 0.45, "HSE06, relaxed": 0.8}, {"member": "cell 5, site 165", "r²SCAN": 0.95, "HSE06": 0.78, "DD-PBE0": 0.46, "HISS": 0.52, "HSE06, relaxed": 0.75}, {"member": "cell 6, site 143", "r²SCAN": 1.1, "HSE06": 0.82, "DD-PBE0": 0.49, "HISS": 0.39, "HSE06, relaxed": 0.77}, {"member": "cell 6, site 170", "r²SCAN": 1.18, "HSE06": 1.0, "HISS": 0.73, "HSE06, relaxed": 0.94}, {"member": "cell 6, site 173", "note": "Its trapped form is shallow in r²SCAN.", "r²SCAN": 1.51, "HSE06": 1.38, "DD-PBE0": 1.06, "HISS": 1.18, "HSE06, relaxed": 1.32}, {"member": "cell 6, site 86", "note": "Its trapped form is shallow in r²SCAN.", "r²SCAN": 1.22, "HSE06": 1.08, "DD-PBE0": 0.76, "HISS": 0.71, "HSE06, relaxed": 1.03}, {"member": "cell 7, site 106", "r²SCAN": 0.8, "HSE06": 0.66, "DD-PBE0": 0.34, "HSE06, relaxed": 0.63}, {"member": "cell 7, site 130", "r²SCAN": 0.83, "HSE06": 0.71, "DD-PBE0": 0.39, "HISS": 0.49, "HSE06, relaxed": 0.67}, {"member": "cell 7, site 164", "note": "Its trapped form is shallow in r²SCAN.", "r²SCAN": 0.98, "HSE06": 0.69, "DD-PBE0": 0.35, "HISS": 0.24, "HSE06, relaxed": 0.64}, {"member": "cell 7, site 169", "r²SCAN": 1.12, "HSE06": 0.93, "DD-PBE0": 0.61, "HISS": 0.63, "HSE06, relaxed": 0.88}]}, {"quantity": "the formation energy at charge +1, in eV", "methods_and_checks": ["Plane-wave PAW DFT, in periodic amorphous cells of about 72 metal atoms that a learned potential quenched and r²SCAN relaxed. r²SCAN found the structures, and the hybrids are single points there. DD-PBE0 has 1/ε∞ of exact exchange, and HISS is a double range-separated hybrid. \"HSE06, relaxed\" is no single point, but has each structure converged again in HSE06. At each charge DFT relaxed starting structures about the site, and for a full shell that stayed there a learned potential proposed more. The lowest form at the site was taken, which needn't be the lowest in the cell. Where hops were searched, it then settled, step by step, into any lower minimum that it reaches with its electrons kept, either over less than 0.2 eV or, if that minimum is no hop away, by a way no higher than its lowest hop. Values are for the settled form unless they say otherwise. H was searched throughout one sphere, of radius 3.5 Å about an O, so its forms lie at different places. At +1 it's a hydroxyl. At −1 it was searched as H⁻ on metal, and separately as a hydroxyl beside two electrons that metals trap within 4.2 Å of the H, and a level takes the lower of those in each method unless it says otherwise. That second search mostly began by drawing two metals together as the O between them made way. It had no learned potential, hops or settling, so how fast its form arises is unknown, and charge 0 wasn't started from it. A formation energy has the Fermi level at the conduction edge, counts O from ½O₂ and H from ½H₂ at rest, and has Kumagai and Oba's correction for a charge's images. A level (q/q′) is the Fermi level at which those charges tie. Levels are counted from the same method's conduction edge in the perfect cell, with its atoms at rest, so a negative one is in the gap and a positive one in the band. A site that has no such form, as one that traps nothing, has no value. From each method's conduction edge, 29 levels lay on average 0.57 eV higher in r²SCAN than in the RPA with G₀W₀'s edge, and 0.40 higher in HSE06 (19 and 14% of G₀W₀'s gap). DD-PBE0's and HISS's differed from the RPA's by 2 and 5% of it (root mean squares), though their gaps are 17% wider. In a larger sample r²SCAN's offset from the RPA was about 60% greater in Ga₂O₃ than in In-rich films, and HSE06's 35% (from seven and eight levels), so both probably understate a fall in levels with Ga. Shallow forms may ionise in a larger cell, and are commonest in films with little Ga. We found no measured thermodynamic level or formation energy of this defect in an amorphous film, so those and their trends with composition are unchecked. r²SCAN and HSE06 make H a shallow donor in crystalline ZnO, In₂O₃ and β-Ga₂O₃, as H or muonium is observed to be, while DD-PBE0 and HISS put its (+1/−1) level 0.3 eV under β-Ga₂O₃'s conduction edge. In dense amorphous InGaZnO₄ each method makes the lowest H⁺ stabler than the lowest H⁻ up to the conduction edge, in all eight cells, and in HSE06 no neutral atom was stable at any of 58 sites, as measured carriers and muons imply. A hydroxyl beside two trapped electrons, which was searched after that check, is stabler than the cell's lowest H⁺ at the edge in one of them in DD-PBE0 and HISS, and in none in r²SCAN or HSE06. With no bar set, H⁻'s filled level there (at the 50 or so sites where it stood out from the valence band) was on average 27% shallower in HSE06 than a measured state that grows with H but may be OH's, and 3 to 6% deeper in HISS and DD-PBE0. Five of hydrogen's harmonic wavenumbers in crystalline ZnO and In₂O₃ were 5.3% from measured ones in r²SCAN (root mean square, with the stretches' anharmonicity taken out), which just misses our bar of 5%. HSE06's gap of amorphous InGaZnO₄ is 21% under measured ones, and DD-PBE0's and HISS's are 8 to 9% over."], "members": [{"member": "cell 1, site 126", "note": "Its own metals are In3.", "r²SCAN": -1.06, "HSE06": -0.89, "DD-PBE0": -0.56, "HISS": -0.53, "HSE06, relaxed": -0.83}, {"member": "cell 1, site 134", "note": "Its own metals are In3.", "r²SCAN": -1.21, "HSE06": -1.13, "DD-PBE0": -0.82, "HISS": -0.97}, {"member": "cell 1, site 140", "note": "Its own metals are In2.", "r²SCAN": -1.38, "HSE06": -1.18, "DD-PBE0": -0.86, "HISS": -0.8, "HSE06, relaxed": -1.12}, {"member": "cell 1, site 98", "note": "Its own metals are In2.", "r²SCAN": -1.32, "HSE06": -1.12, "DD-PBE0": -0.8, "HISS": -0.73}, {"member": "cell 2, site 130", "note": "Its own metals are InZn.", "r²SCAN": -1.25, "HSE06": -0.95, "DD-PBE0": -0.61, "HISS": -0.34, "HSE06, relaxed": -0.92}, {"member": "cell 2, site 136", "note": "Its own metals are In2Zn.", "r²SCAN": -1.33, "HSE06": -1.05, "DD-PBE0": -0.72, "HSE06, relaxed": -0.98}, {"member": "cell 2, site 167", "note": "Its own metals are In2Ga.", "r²SCAN": -0.89, "HSE06": -0.74, "DD-PBE0": -0.42, "HISS": -0.45, "HSE06, relaxed": -0.69}, {"member": "cell 2, site 171", "note": "Its own metals are In2.", "r²SCAN": -1.19, "HSE06": -1.16, "DD-PBE0": -0.84, "HISS": -0.9, "HSE06, relaxed": -1.11}, {"member": "cell 3, site 163", "note": "Its own metals are In3.", "r²SCAN": -0.94, "HSE06": -0.78, "DD-PBE0": -0.45, "HISS": -0.41, "HSE06, relaxed": -0.75}, {"member": "cell 3, site 165", "note": "Its own metals are In2Zn.", "r²SCAN": -1.13, "HSE06": -1.05, "DD-PBE0": -0.73, "HISS": -0.81}, {"member": "cell 3, site 166", "note": "Its own metals are In3.", "r²SCAN": -0.97, "HSE06": -0.81, "DD-PBE0": -0.48, "HISS": -0.42, "HSE06, relaxed": -0.77}, {"member": "cell 3, site 84", "note": "Its own metals are In2Zn.", "r²SCAN": -1.19, "HSE06": -1.1, "DD-PBE0": -0.78, "HISS": -0.88, "HSE06, relaxed": -1.04}, {"member": "cell 4, site 133", "note": "Its own metals are In2Zn.", "r²SCAN": -1.22, "HSE06": -1.12, "DD-PBE0": -0.81, "HISS": -0.88, "HSE06, relaxed": -1.08}, {"member": "cell 4, site 160", "note": "Its own metals are In2.", "r²SCAN": -1.54, "HSE06": -1.44, "DD-PBE0": -1.12, "HISS": -1.14, "HSE06, relaxed": -1.4}, {"member": "cell 4, site 168", "note": "Its own metals are In2Ga.", "r²SCAN": -1.3, "HSE06": -1.19, "DD-PBE0": -0.87, "HISS": -0.88, "HSE06, relaxed": -1.15}, {"member": "cell 4, site 98", "note": "Its own metals are In2Zn.", "r²SCAN": -0.92, "HSE06": -0.79, "DD-PBE0": -0.47, "HISS": -0.46, "HSE06, relaxed": -0.76}, {"member": "cell 5, site 103", "note": "Its own metals are In2.", "r²SCAN": -1.43, "HISS": -1.09, "HSE06, relaxed": -1.31}, {"member": "cell 5, site 151", "note": "Its own metals are In3.", "r²SCAN": -1.0, "HSE06": -0.84, "HISS": -0.47, "HSE06, relaxed": -0.79}, {"member": "cell 5, site 157", "note": "Its own metals are InGa.", "r²SCAN": -1.09, "HSE06": -0.91, "DD-PBE0": -0.58, "HSE06, relaxed": -0.87}, {"member": "cell 5, site 165", "note": "Its own metals are In3.", "r²SCAN": -0.88, "HSE06": -0.72, "DD-PBE0": -0.4, "HISS": -0.36}, {"member": "cell 6, site 143", "note": "Its own metals are In3.", "r²SCAN": -1.36, "HSE06": -1.22, "DD-PBE0": -0.89, "HISS": -0.86}, {"member": "cell 6, site 170", "note": "Its own metals are In3.", "r²SCAN": -1.27, "HSE06": -1.15, "DD-PBE0": -0.83, "HISS": -0.84, "HSE06, relaxed": -1.08}, {"member": "cell 6, site 173", "note": "Its own metals are In2Ga.", "r²SCAN": -1.73, "HSE06": -1.58, "DD-PBE0": -1.26, "HISS": -1.29, "HSE06, relaxed": -1.5}, {"member": "cell 6, site 86", "note": "Its own metals are InGa.", "r²SCAN": -1.09, "HSE06": -0.91, "DD-PBE0": -0.58, "HISS": -0.55, "HSE06, relaxed": -0.85}, {"member": "cell 7, site 106", "note": "Its own metals are In3.", "r²SCAN": -1.21, "HSE06": -0.99, "DD-PBE0": -0.66, "HISS": -0.54, "HSE06, relaxed": -0.95}, {"member": "cell 7, site 130", "note": "Its own metals are InGaZn.", "r²SCAN": -0.77, "HSE06": -0.6, "DD-PBE0": -0.27, "HISS": -0.21, "HSE06, relaxed": -0.53}, {"member": "cell 7, site 164", "note": "Its own metals are In2."}, {"member": "cell 7, site 169", "note": "Its own metals are In2Zn.", "r²SCAN": -1.15, "HSE06": -0.97, "DD-PBE0": -0.64, "HISS": -0.56, "HSE06, relaxed": -0.9}]}, {"quantity": "the formation energy at charge −1, in eV", "methods_and_checks": ["Plane-wave PAW DFT, in periodic amorphous cells of about 72 metal atoms that a learned potential quenched and r²SCAN relaxed. r²SCAN found the structures, and the hybrids are single points there. DD-PBE0 has 1/ε∞ of exact exchange, and HISS is a double range-separated hybrid. \"HSE06, relaxed\" is no single point, but has each structure converged again in HSE06. At each charge DFT relaxed starting structures about the site, and for a full shell that stayed there a learned potential proposed more. The lowest form at the site was taken, which needn't be the lowest in the cell. Where hops were searched, it then settled, step by step, into any lower minimum that it reaches with its electrons kept, either over less than 0.2 eV or, if that minimum is no hop away, by a way no higher than its lowest hop. Values are for the settled form unless they say otherwise. H was searched throughout one sphere, of radius 3.5 Å about an O, so its forms lie at different places. At +1 it's a hydroxyl. At −1 it was searched as H⁻ on metal, and separately as a hydroxyl beside two electrons that metals trap within 4.2 Å of the H, and a level takes the lower of those in each method unless it says otherwise. That second search mostly began by drawing two metals together as the O between them made way. It had no learned potential, hops or settling, so how fast its form arises is unknown, and charge 0 wasn't started from it. A formation energy has the Fermi level at the conduction edge, counts O from ½O₂ and H from ½H₂ at rest, and has Kumagai and Oba's correction for a charge's images. A level (q/q′) is the Fermi level at which those charges tie. Levels are counted from the same method's conduction edge in the perfect cell, with its atoms at rest, so a negative one is in the gap and a positive one in the band. A site that has no such form, as one that traps nothing, has no value. From each method's conduction edge, 29 levels lay on average 0.57 eV higher in r²SCAN than in the RPA with G₀W₀'s edge, and 0.40 higher in HSE06 (19 and 14% of G₀W₀'s gap). DD-PBE0's and HISS's differed from the RPA's by 2 and 5% of it (root mean squares), though their gaps are 17% wider. In a larger sample r²SCAN's offset from the RPA was about 60% greater in Ga₂O₃ than in In-rich films, and HSE06's 35% (from seven and eight levels), so both probably understate a fall in levels with Ga. Shallow forms may ionise in a larger cell, and are commonest in films with little Ga. We found no measured thermodynamic level or formation energy of this defect in an amorphous film, so those and their trends with composition are unchecked. r²SCAN and HSE06 make H a shallow donor in crystalline ZnO, In₂O₃ and β-Ga₂O₃, as H or muonium is observed to be, while DD-PBE0 and HISS put its (+1/−1) level 0.3 eV under β-Ga₂O₃'s conduction edge. In dense amorphous InGaZnO₄ each method makes the lowest H⁺ stabler than the lowest H⁻ up to the conduction edge, in all eight cells, and in HSE06 no neutral atom was stable at any of 58 sites, as measured carriers and muons imply. A hydroxyl beside two trapped electrons, which was searched after that check, is stabler than the cell's lowest H⁺ at the edge in one of them in DD-PBE0 and HISS, and in none in r²SCAN or HSE06. With no bar set, H⁻'s filled level there (at the 50 or so sites where it stood out from the valence band) was on average 27% shallower in HSE06 than a measured state that grows with H but may be OH's, and 3 to 6% deeper in HISS and DD-PBE0. Five of hydrogen's harmonic wavenumbers in crystalline ZnO and In₂O₃ were 5.3% from measured ones in r²SCAN (root mean square, with the stretches' anharmonicity taken out), which just misses our bar of 5%. HSE06's gap of amorphous InGaZnO₄ is 21% under measured ones, and DD-PBE0's and HISS's are 8 to 9% over."], "members": [{"member": "cell 1, site 126", "note": "Its trapped form is shallow in r²SCAN.", "r²SCAN": 1.19, "HSE06": 1.1, "DD-PBE0": 0.78, "HISS": 0.84, "HSE06, relaxed": 1.06}, {"member": "cell 1, site 134", "note": "Its trapped form is shallow in r²SCAN.", "r²SCAN": 1.26, "HSE06": 1.27, "HISS": 1.21, "HSE06, relaxed": 1.22}, {"member": "cell 1, site 140", "note": "Its trapped form is shallow in r²SCAN.", "r²SCAN": 0.83, "HSE06": 0.65, "DD-PBE0": 0.32, "HISS": 0.3, "HSE06, relaxed": 0.57}, {"member": "cell 1, site 98", "r²SCAN": 0.82, "HSE06": 0.6, "DD-PBE0": 0.27, "HSE06, relaxed": 0.58}, {"member": "cell 2, site 130", "note": "Its trapped form is shallow in r²SCAN.", "r²SCAN": 0.79, "HSE06": 0.57, "DD-PBE0": 0.25, "HISS": 0.33, "HSE06, relaxed": 0.53}, {"member": "cell 2, site 136", "r²SCAN": 1.12, "HSE06": 1.06, "DD-PBE0": 0.72, "HISS": 0.64, "HSE06, relaxed": 1.04}, {"member": "cell 2, site 167", "r²SCAN": 0.62, "HSE06": 0.56, "DD-PBE0": 0.23, "HISS": 0.45}, {"member": "cell 2, site 171", "r²SCAN": 0.48, "HSE06": 0.34, "DD-PBE0": 0.01, "HISS": 0.13, "HSE06, relaxed": 0.28}, {"member": "cell 3, site 163", "note": "Its trapped form is shallow in r²SCAN.", "r²SCAN": 0.83, "HSE06": 0.64, "DD-PBE0": 0.32, "HISS": 0.4, "HSE06, relaxed": 0.57}, {"member": "cell 3, site 165", "r²SCAN": 1.45, "HSE06": 1.25, "DD-PBE0": 0.9, "HISS": 0.67, "HSE06, relaxed": 1.2}, {"member": "cell 3, site 166", "r²SCAN": 1.09, "HSE06": 0.89, "DD-PBE0": 0.55, "HISS": 0.49, "HSE06, relaxed": 0.81}, {"member": "cell 3, site 84", "r²SCAN": 0.82, "HSE06": 0.59, "DD-PBE0": 0.27, "HISS": 0.31, "HSE06, relaxed": 0.55}, {"member": "cell 4, site 133", "note": "Its trapped form is shallow in r²SCAN.", "r²SCAN": 0.5, "HSE06": 0.28, "DD-PBE0": -0.04, "HISS": -0.03, "HSE06, relaxed": 0.22}, {"member": "cell 4, site 160", "note": "Its trapped form is shallow in r²SCAN.", "r²SCAN": 1.17, "HSE06": 1.11, "DD-PBE0": 0.8, "HISS": 0.88, "HSE06, relaxed": 1.06}, {"member": "cell 4, site 168", "note": "Its trapped form is shallow in r²SCAN.", "r²SCAN": 0.45, "HSE06": 0.22, "DD-PBE0": -0.1, "HISS": -0.12, "HSE06, relaxed": 0.14}, {"member": "cell 4, site 98", "r²SCAN": 1.9, "HSE06": 1.7, "DD-PBE0": 1.36, "HISS": 1.27, "HSE06, relaxed": 1.65}, {"member": "cell 5, site 103", "note": "Its trapped form is shallow in r²SCAN.", "r²SCAN": 0.73, "HSE06": 0.67, "DD-PBE0": 0.35, "HISS": 0.46, "HSE06, relaxed": 0.62}, {"member": "cell 5, site 151", "note": "Its trapped form is shallow in r²SCAN.", "r²SCAN": 1.5, "HSE06": 1.47, "DD-PBE0": 1.13, "HISS": 1.05, "HSE06, relaxed": 1.42}, {"member": "cell 5, site 157", "r²SCAN": 0.83, "HSE06": 0.75, "DD-PBE0": 0.42, "HISS": 0.38, "HSE06, relaxed": 0.74}, {"member": "cell 5, site 165", "HSE06": 0.84, "DD-PBE0": 0.53, "HISS": 0.67, "HSE06, relaxed": 0.82}, {"member": "cell 6, site 143", "r²SCAN": 0.61, "HSE06": 0.16, "DD-PBE0": -0.18, "HISS": -0.39, "HSE06, relaxed": 0.13}, {"member": "cell 6, site 170", "r²SCAN": 1.08, "HSE06": 0.84, "DD-PBE0": 0.52, "HISS": 0.61, "HSE06, relaxed": 0.81}, {"member": "cell 6, site 173", "note": "Its trapped form is shallow in r²SCAN.", "r²SCAN": 1.29, "HSE06": 1.18, "DD-PBE0": 0.87, "HISS": 1.06, "HSE06, relaxed": 1.15}, {"member": "cell 6, site 86", "note": "Its trapped form is shallow in r²SCAN.", "r²SCAN": 1.36, "HSE06": 1.25, "DD-PBE0": 0.93, "HISS": 0.86, "HSE06, relaxed": 1.2}, {"member": "cell 7, site 106", "r²SCAN": 0.4, "HSE06": 0.34, "DD-PBE0": 0.02, "HISS": 0.32, "HSE06, relaxed": 0.31}, {"member": "cell 7, site 130", "r²SCAN": 0.89, "HSE06": 0.83, "HISS": 0.78, "HSE06, relaxed": 0.8}, {"member": "cell 7, site 164", "note": "Its trapped form is shallow in r²SCAN.", "r²SCAN": 0.62, "HSE06": 0.36, "DD-PBE0": 0.03, "HISS": 0.05, "HSE06, relaxed": 0.33}, {"member": "cell 7, site 169", "r²SCAN": 1.08, "HSE06": 0.9, "DD-PBE0": 0.57, "HISS": 0.69, "HSE06, relaxed": 0.86}]}, {"quantity": "the level (+1/−1) from the conduction edge with H⁻ alone at −1, in eV", "methods_and_checks": ["Plane-wave PAW DFT, in periodic amorphous cells of about 72 metal atoms that a learned potential quenched and r²SCAN relaxed. r²SCAN found the structures, and the hybrids are single points there. DD-PBE0 has 1/ε∞ of exact exchange, and HISS is a double range-separated hybrid. \"HSE06, relaxed\" is no single point, but has each structure converged again in HSE06. At each charge DFT relaxed starting structures about the site, and for a full shell that stayed there a learned potential proposed more. The lowest form at the site was taken, which needn't be the lowest in the cell. Where hops were searched, it then settled, step by step, into any lower minimum that it reaches with its electrons kept, either over less than 0.2 eV or, if that minimum is no hop away, by a way no higher than its lowest hop. Values are for the settled form unless they say otherwise. H was searched throughout one sphere, of radius 3.5 Å about an O, so its forms lie at different places. At +1 it's a hydroxyl. At −1 it was searched as H⁻ on metal, and separately as a hydroxyl beside two electrons that metals trap within 4.2 Å of the H, and a level takes the lower of those in each method unless it says otherwise. That second search mostly began by drawing two metals together as the O between them made way. It had no learned potential, hops or settling, so how fast its form arises is unknown, and charge 0 wasn't started from it. A formation energy has the Fermi level at the conduction edge, counts O from ½O₂ and H from ½H₂ at rest, and has Kumagai and Oba's correction for a charge's images. A level (q/q′) is the Fermi level at which those charges tie. Levels are counted from the same method's conduction edge in the perfect cell, with its atoms at rest, so a negative one is in the gap and a positive one in the band. A site that has no such form, as one that traps nothing, has no value. From each method's conduction edge, 29 levels lay on average 0.57 eV higher in r²SCAN than in the RPA with G₀W₀'s edge, and 0.40 higher in HSE06 (19 and 14% of G₀W₀'s gap). DD-PBE0's and HISS's differed from the RPA's by 2 and 5% of it (root mean squares), though their gaps are 17% wider. In a larger sample r²SCAN's offset from the RPA was about 60% greater in Ga₂O₃ than in In-rich films, and HSE06's 35% (from seven and eight levels), so both probably understate a fall in levels with Ga. Shallow forms may ionise in a larger cell, and are commonest in films with little Ga. We found no measured thermodynamic level or formation energy of this defect in an amorphous film, so those and their trends with composition are unchecked. r²SCAN and HSE06 make H a shallow donor in crystalline ZnO, In₂O₃ and β-Ga₂O₃, as H or muonium is observed to be, while DD-PBE0 and HISS put its (+1/−1) level 0.3 eV under β-Ga₂O₃'s conduction edge. In dense amorphous InGaZnO₄ each method makes the lowest H⁺ stabler than the lowest H⁻ up to the conduction edge, in all eight cells, and in HSE06 no neutral atom was stable at any of 58 sites, as measured carriers and muons imply. A hydroxyl beside two trapped electrons, which was searched after that check, is stabler than the cell's lowest H⁺ at the edge in one of them in DD-PBE0 and HISS, and in none in r²SCAN or HSE06. With no bar set, H⁻'s filled level there (at the 50 or so sites where it stood out from the valence band) was on average 27% shallower in HSE06 than a measured state that grows with H but may be OH's, and 3 to 6% deeper in HISS and DD-PBE0. Five of hydrogen's harmonic wavenumbers in crystalline ZnO and In₂O₃ were 5.3% from measured ones in r²SCAN (root mean square, with the stretches' anharmonicity taken out), which just misses our bar of 5%. HSE06's gap of amorphous InGaZnO₄ is 21% under measured ones, and DD-PBE0's and HISS's are 8 to 9% over."], "members": [{"member": "cell 1, site 126", "r²SCAN": 1.23, "HSE06": 1.08, "DD-PBE0": 0.75, "HISS": 0.69, "HSE06, relaxed": 1.03}, {"member": "cell 1, site 134", "HSE06": 1.37, "DD-PBE0": 1.05, "HISS": 1.09}, {"member": "cell 1, site 140", "r²SCAN": 1.39, "HSE06": 1.26, "DD-PBE0": 0.93, "HISS": 0.91, "HSE06, relaxed": 1.21}, {"member": "cell 1, site 98", "r²SCAN": 1.26, "HSE06": 1.1, "DD-PBE0": 0.77, "HISS": 0.71}, {"member": "cell 2, site 130", "r²SCAN": 1.37, "HSE06": 1.16, "DD-PBE0": 0.82, "HSE06, relaxed": 1.12}, {"member": "cell 2, site 136", "r²SCAN": 1.27, "HSE06": 1.06, "DD-PBE0": 0.72, "HISS": 0.57, "HSE06, relaxed": 1.01}, {"member": "cell 2, site 167", "r²SCAN": 1.12, "DD-PBE0": 0.63, "HISS": 0.61, "HSE06, relaxed": 0.92}, {"member": "cell 2, site 171", "r²SCAN": 1.23, "HSE06": 1.15, "DD-PBE0": 0.83, "HISS": 0.85, "HSE06, relaxed": 1.11}, {"member": "cell 3, site 163", "r²SCAN": 1.29, "HSE06": 1.03, "DD-PBE0": 0.69, "HISS": 0.5, "HSE06, relaxed": 0.99}, {"member": "cell 3, site 165", "r²SCAN": 1.29, "HSE06": 1.15, "DD-PBE0": 0.82, "HISS": 0.74, "HSE06, relaxed": 1.11}, {"member": "cell 3, site 166", "r²SCAN": 1.2, "HSE06": 1.06, "DD-PBE0": 0.73, "HISS": 0.64}, {"member": "cell 3, site 84", "r²SCAN": 1.11, "HSE06": 0.98, "DD-PBE0": 0.65, "HISS": 0.63, "HSE06, relaxed": 0.93}, {"member": "cell 4, site 133", "r²SCAN": 1.08, "HSE06": 0.93, "DD-PBE0": 0.6, "HISS": 0.54, "HSE06, relaxed": 0.89}, {"member": "cell 4, site 160", "r²SCAN": 1.5, "HSE06": 1.37, "DD-PBE0": 1.04, "HISS": 1.01, "HSE06, relaxed": 1.33}, {"member": "cell 4, site 168", "r²SCAN": 1.35, "HSE06": 1.17, "DD-PBE0": 0.84, "HISS": 0.71, "HSE06, relaxed": 1.13}, {"member": "cell 4, site 98", "r²SCAN": 1.41, "HSE06": 1.24, "DD-PBE0": 0.91, "HISS": 0.86, "HSE06, relaxed": 1.2}, {"member": "cell 5, site 103", "r²SCAN": 1.61, "HSE06": 1.52, "DD-PBE0": 1.19, "HISS": 1.25, "HSE06, relaxed": 1.46}, {"member": "cell 5, site 151", "r²SCAN": 1.28, "HSE06": 1.16, "DD-PBE0": 0.82, "HISS": 0.76, "HSE06, relaxed": 1.11}, {"member": "cell 5, site 157", "HSE06": 0.84, "HISS": 0.45, "HSE06, relaxed": 0.8}, {"member": "cell 5, site 165", "r²SCAN": 1.1, "DD-PBE0": 0.63, "HISS": 0.59, "HSE06, relaxed": 0.92}, {"member": "cell 6, site 143", "r²SCAN": 1.68, "HSE06": 1.56, "DD-PBE0": 1.23, "HISS": 1.21}, {"member": "cell 6, site 170", "r²SCAN": 1.43, "HSE06": 1.3, "DD-PBE0": 0.97, "HSE06, relaxed": 1.22}, {"member": "cell 6, site 173", "r²SCAN": 1.65, "HSE06": 1.53, "DD-PBE0": 1.2, "HISS": 1.19, "HSE06, relaxed": 1.47}, {"member": "cell 6, site 86", "r²SCAN": 1.25, "HSE06": 1.1, "DD-PBE0": 0.77, "HISS": 0.71, "HSE06, relaxed": 1.04}, {"member": "cell 7, site 106", "r²SCAN": 1.36, "HSE06": 1.22, "DD-PBE0": 0.89, "HISS": 0.82, "HSE06, relaxed": 1.17}, {"member": "cell 7, site 130", "r²SCAN": 1.25, "HSE06": 1.09, "DD-PBE0": 0.76, "HISS": 0.73, "HSE06, relaxed": 1.04}, {"member": "cell 7, site 164", "r²SCAN": 1.22, "HSE06": 1.0, "DD-PBE0": 0.66, "HISS": 0.52, "HSE06, relaxed": 0.95}, {"member": "cell 7, site 169", "r²SCAN": 1.46, "DD-PBE0": 1.01, "HISS": 1.0, "HSE06, relaxed": 1.29}]}, {"quantity": "the formation energy at charge −1 with H⁻ alone, in eV", "methods_and_checks": ["Plane-wave PAW DFT, in periodic amorphous cells of about 72 metal atoms that a learned potential quenched and r²SCAN relaxed. r²SCAN found the structures, and the hybrids are single points there. DD-PBE0 has 1/ε∞ of exact exchange, and HISS is a double range-separated hybrid. \"HSE06, relaxed\" is no single point, but has each structure converged again in HSE06. At each charge DFT relaxed starting structures about the site, and for a full shell that stayed there a learned potential proposed more. The lowest form at the site was taken, which needn't be the lowest in the cell. Where hops were searched, it then settled, step by step, into any lower minimum that it reaches with its electrons kept, either over less than 0.2 eV or, if that minimum is no hop away, by a way no higher than its lowest hop. Values are for the settled form unless they say otherwise. H was searched throughout one sphere, of radius 3.5 Å about an O, so its forms lie at different places. At +1 it's a hydroxyl. At −1 it was searched as H⁻ on metal, and separately as a hydroxyl beside two electrons that metals trap within 4.2 Å of the H, and a level takes the lower of those in each method unless it says otherwise. That second search mostly began by drawing two metals together as the O between them made way. It had no learned potential, hops or settling, so how fast its form arises is unknown, and charge 0 wasn't started from it. A formation energy has the Fermi level at the conduction edge, counts O from ½O₂ and H from ½H₂ at rest, and has Kumagai and Oba's correction for a charge's images. A level (q/q′) is the Fermi level at which those charges tie. Levels are counted from the same method's conduction edge in the perfect cell, with its atoms at rest, so a negative one is in the gap and a positive one in the band. A site that has no such form, as one that traps nothing, has no value. From each method's conduction edge, 29 levels lay on average 0.57 eV higher in r²SCAN than in the RPA with G₀W₀'s edge, and 0.40 higher in HSE06 (19 and 14% of G₀W₀'s gap). DD-PBE0's and HISS's differed from the RPA's by 2 and 5% of it (root mean squares), though their gaps are 17% wider. In a larger sample r²SCAN's offset from the RPA was about 60% greater in Ga₂O₃ than in In-rich films, and HSE06's 35% (from seven and eight levels), so both probably understate a fall in levels with Ga. Shallow forms may ionise in a larger cell, and are commonest in films with little Ga. We found no measured thermodynamic level or formation energy of this defect in an amorphous film, so those and their trends with composition are unchecked. r²SCAN and HSE06 make H a shallow donor in crystalline ZnO, In₂O₃ and β-Ga₂O₃, as H or muonium is observed to be, while DD-PBE0 and HISS put its (+1/−1) level 0.3 eV under β-Ga₂O₃'s conduction edge. In dense amorphous InGaZnO₄ each method makes the lowest H⁺ stabler than the lowest H⁻ up to the conduction edge, in all eight cells, and in HSE06 no neutral atom was stable at any of 58 sites, as measured carriers and muons imply. A hydroxyl beside two trapped electrons, which was searched after that check, is stabler than the cell's lowest H⁺ at the edge in one of them in DD-PBE0 and HISS, and in none in r²SCAN or HSE06. With no bar set, H⁻'s filled level there (at the 50 or so sites where it stood out from the valence band) was on average 27% shallower in HSE06 than a measured state that grows with H but may be OH's, and 3 to 6% deeper in HISS and DD-PBE0. Five of hydrogen's harmonic wavenumbers in crystalline ZnO and In₂O₃ were 5.3% from measured ones in r²SCAN (root mean square, with the stretches' anharmonicity taken out), which just misses our bar of 5%. HSE06's gap of amorphous InGaZnO₄ is 21% under measured ones, and DD-PBE0's and HISS's are 8 to 9% over."], "members": [{"member": "cell 1, site 126", "note": "Its own metals are GaZn.", "r²SCAN": 1.41, "HSE06": 1.28, "DD-PBE0": 0.94, "HISS": 0.84, "HSE06, relaxed": 1.23}, {"member": "cell 1, site 134", "note": "Its own metals are In2Zn.", "r²SCAN": 1.78, "HSE06": 1.61, "DD-PBE0": 1.28, "HISS": 1.21}, {"member": "cell 1, site 140", "note": "Its own metals are InZn.", "r²SCAN": 1.41, "HSE06": 1.33, "DD-PBE0": 1.0, "HISS": 1.01, "HSE06, relaxed": 1.29}, {"member": "cell 1, site 98", "note": "Its own metals are In3.", "r²SCAN": 1.21, "HSE06": 1.09, "DD-PBE0": 0.75, "HISS": 0.69}, {"member": "cell 2, site 130", "note": "Its own metals are In2.", "HSE06": 1.37, "DD-PBE0": 1.03, "HSE06, relaxed": 1.32}, {"member": "cell 2, site 136", "note": "Its own metals are In2.", "r²SCAN": 1.21, "HSE06": 1.06, "DD-PBE0": 0.72, "HISS": 0.64, "HSE06, relaxed": 1.04}, {"member": "cell 2, site 167", "note": "Its own metals are In2.", "r²SCAN": 1.36, "HSE06": 1.19, "DD-PBE0": 0.85, "HISS": 0.78, "HSE06, relaxed": 1.15}, {"member": "cell 2, site 171", "note": "Its own metals are In2Zn.", "r²SCAN": 1.28, "HSE06": 1.15, "DD-PBE0": 0.81, "HISS": 0.8, "HSE06, relaxed": 1.11}, {"member": "cell 3, site 163", "note": "Its own metals are In2Zn.", "r²SCAN": 1.64, "HSE06": 1.28, "DD-PBE0": 0.93, "HISS": 0.59, "HSE06, relaxed": 1.24}, {"member": "cell 3, site 165", "note": "Its own metals are InZn.", "r²SCAN": 1.45, "HSE06": 1.25, "DD-PBE0": 0.9, "HISS": 0.67, "HSE06, relaxed": 1.2}, {"member": "cell 3, site 166", "note": "Its own metals are InZn.", "r²SCAN": 1.43, "HSE06": 1.31, "DD-PBE0": 0.97, "HISS": 0.85, "HSE06, relaxed": 1.27}, {"member": "cell 3, site 84", "note": "Its own metals are In2.", "r²SCAN": 1.03, "HSE06": 0.86, "DD-PBE0": 0.52, "HISS": 0.39, "HSE06, relaxed": 0.82}, {"member": "cell 4, site 133", "note": "Its own metals are InZn.", "r²SCAN": 0.94, "HSE06": 0.74, "DD-PBE0": 0.39, "HISS": 0.2, "HSE06, relaxed": 0.69}, {"member": "cell 4, site 160", "note": "Its own metals are In2.", "r²SCAN": 1.45, "HSE06": 1.3, "HISS": 0.88, "HSE06, relaxed": 1.25}, {"member": "cell 4, site 168", "note": "Its own metals are In.", "r²SCAN": 1.4, "HSE06": 1.16, "DD-PBE0": 0.81, "HISS": 0.54, "HSE06, relaxed": 1.12}, {"member": "cell 4, site 98", "note": "Its own metals are In3.", "r²SCAN": 1.9, "HSE06": 1.7, "DD-PBE0": 1.36, "HISS": 1.27, "HSE06, relaxed": 1.65}, {"member": "cell 5, site 103", "note": "Its own metals are InZn.", "r²SCAN": 1.78, "HSE06": 1.7, "DD-PBE0": 1.37, "HISS": 1.41, "HSE06, relaxed": 1.62}, {"member": "cell 5, site 151", "note": "Its own metals are InZn.", "r²SCAN": 1.56, "DD-PBE0": 1.13, "HISS": 1.05, "HSE06, relaxed": 1.43}, {"member": "cell 5, site 157", "note": "Its own metals are In2.", "r²SCAN": 0.83, "HSE06": 0.78, "HISS": 0.38, "HSE06, relaxed": 0.74}, {"member": "cell 5, site 165", "note": "Its own metals are In.", "r²SCAN": 1.31, "HSE06": 1.19, "DD-PBE0": 0.86, "HISS": 0.82, "HSE06, relaxed": 1.15}, {"member": "cell 6, site 143", "note": "Its own metals are InGa.", "r²SCAN": 1.99, "HSE06": 1.91, "DD-PBE0": 1.57, "HISS": 1.57, "HSE06, relaxed": 1.87}, {"member": "cell 6, site 170", "note": "Its own metals are InZn.", "r²SCAN": 1.59, "HSE06": 1.44, "DD-PBE0": 1.1, "HISS": 1.07, "HSE06, relaxed": 1.36}, {"member": "cell 6, site 173", "note": "Its own metals are GaZn.", "r²SCAN": 1.57, "DD-PBE0": 1.15, "HISS": 1.08, "HSE06, relaxed": 1.44}, {"member": "cell 6, site 86", "note": "Its own metals are InZn.", "r²SCAN": 1.41, "HSE06": 1.3, "HISS": 0.86, "HSE06, relaxed": 1.23}, {"member": "cell 7, site 106", "note": "Its own metals are Ga.", "r²SCAN": 1.51, "HSE06": 1.44, "DD-PBE0": 1.11, "HISS": 1.11, "HSE06, relaxed": 1.39}, {"member": "cell 7, site 130", "note": "Its own metals are In2.", "r²SCAN": 1.72, "HSE06": 1.58, "DD-PBE0": 1.25, "HISS": 1.25, "HSE06, relaxed": 1.55}, {"member": "cell 7, site 164", "note": "Its own metals are InZn.", "r²SCAN": 1.11, "HSE06": 0.97, "DD-PBE0": 0.63, "HISS": 0.6, "HSE06, relaxed": 0.94}, {"member": "cell 7, site 169", "note": "Its own metals are InZn.", "r²SCAN": 1.77, "HSE06": 1.71, "DD-PBE0": 1.38, "HISS": 1.44, "HSE06, relaxed": 1.67}]}, {"quantity": "the energy at charge −1 of the hydroxyl beside trapped electrons, over H⁻'s, in eV", "methods_and_checks": ["Plane-wave PAW DFT, in periodic amorphous cells of about 72 metal atoms that a learned potential quenched and r²SCAN relaxed. r²SCAN found the structures, and the hybrids are single points there. DD-PBE0 has 1/ε∞ of exact exchange, and HISS is a double range-separated hybrid. \"HSE06, relaxed\" is no single point, but has each structure converged again in HSE06. At each charge DFT relaxed starting structures about the site, and for a full shell that stayed there a learned potential proposed more. The lowest form at the site was taken, which needn't be the lowest in the cell. Where hops were searched, it then settled, step by step, into any lower minimum that it reaches with its electrons kept, either over less than 0.2 eV or, if that minimum is no hop away, by a way no higher than its lowest hop. Values are for the settled form unless they say otherwise. H was searched throughout one sphere, of radius 3.5 Å about an O, so its forms lie at different places. At +1 it's a hydroxyl. At −1 it was searched as H⁻ on metal, and separately as a hydroxyl beside two electrons that metals trap within 4.2 Å of the H, and a level takes the lower of those in each method unless it says otherwise. That second search mostly began by drawing two metals together as the O between them made way. It had no learned potential, hops or settling, so how fast its form arises is unknown, and charge 0 wasn't started from it. A formation energy has the Fermi level at the conduction edge, counts O from ½O₂ and H from ½H₂ at rest, and has Kumagai and Oba's correction for a charge's images. A level (q/q′) is the Fermi level at which those charges tie. Levels are counted from the same method's conduction edge in the perfect cell, with its atoms at rest, so a negative one is in the gap and a positive one in the band. A site that has no such form, as one that traps nothing, has no value. From each method's conduction edge, 29 levels lay on average 0.57 eV higher in r²SCAN than in the RPA with G₀W₀'s edge, and 0.40 higher in HSE06 (19 and 14% of G₀W₀'s gap). DD-PBE0's and HISS's differed from the RPA's by 2 and 5% of it (root mean squares), though their gaps are 17% wider. In a larger sample r²SCAN's offset from the RPA was about 60% greater in Ga₂O₃ than in In-rich films, and HSE06's 35% (from seven and eight levels), so both probably understate a fall in levels with Ga. Shallow forms may ionise in a larger cell, and are commonest in films with little Ga. We found no measured thermodynamic level or formation energy of this defect in an amorphous film, so those and their trends with composition are unchecked. r²SCAN and HSE06 make H a shallow donor in crystalline ZnO, In₂O₃ and β-Ga₂O₃, as H or muonium is observed to be, while DD-PBE0 and HISS put its (+1/−1) level 0.3 eV under β-Ga₂O₃'s conduction edge. In dense amorphous InGaZnO₄ each method makes the lowest H⁺ stabler than the lowest H⁻ up to the conduction edge, in all eight cells, and in HSE06 no neutral atom was stable at any of 58 sites, as measured carriers and muons imply. A hydroxyl beside two trapped electrons, which was searched after that check, is stabler than the cell's lowest H⁺ at the edge in one of them in DD-PBE0 and HISS, and in none in r²SCAN or HSE06. With no bar set, H⁻'s filled level there (at the 50 or so sites where it stood out from the valence band) was on average 27% shallower in HSE06 than a measured state that grows with H but may be OH's, and 3 to 6% deeper in HISS and DD-PBE0. Five of hydrogen's harmonic wavenumbers in crystalline ZnO and In₂O₃ were 5.3% from measured ones in r²SCAN (root mean square, with the stretches' anharmonicity taken out), which just misses our bar of 5%. HSE06's gap of amorphous InGaZnO₄ is 21% under measured ones, and DD-PBE0's and HISS's are 8 to 9% over."], "members": [{"member": "cell 1, site 126", "note": "Its trapped form is shallow in r²SCAN.", "r²SCAN": -0.22, "HSE06": -0.18, "DD-PBE0": -0.16, "HISS": 0.1, "HSE06, relaxed": -0.17}, {"member": "cell 1, site 134", "note": "Its trapped form is shallow in r²SCAN.", "r²SCAN": -0.52, "HSE06": -0.34, "DD-PBE0": -0.32, "HISS": 0.05}, {"member": "cell 1, site 140", "note": "Its trapped form is shallow in r²SCAN.", "r²SCAN": -0.58, "HISS": -0.71, "HSE06, relaxed": -0.72}, {"member": "cell 1, site 98", "r²SCAN": -0.38, "HSE06": -0.49, "DD-PBE0": -0.48, "HISS": -0.4}, {"member": "cell 2, site 130", "note": "Its trapped form is shallow in r²SCAN.", "r²SCAN": -0.7, "HSE06": -0.8, "DD-PBE0": -0.78, "HISS": -0.69, "HSE06, relaxed": -0.79}, {"member": "cell 2, site 136", "r²SCAN": -0.1, "HSE06": 0.03, "DD-PBE0": 0.05, "HISS": 0.4, "HSE06, relaxed": 0.01}, {"member": "cell 2, site 167", "r²SCAN": -0.73, "HSE06": -0.63, "DD-PBE0": -0.62, "HISS": -0.33, "HSE06, relaxed": -0.64}, {"member": "cell 2, site 171", "r²SCAN": -0.81, "HSE06": -0.81, "DD-PBE0": -0.8, "HSE06, relaxed": -0.82}, {"member": "cell 3, site 163", "note": "Its trapped form is shallow in r²SCAN.", "r²SCAN": -0.81, "HSE06": -0.64, "DD-PBE0": -0.61, "HISS": -0.19, "HSE06, relaxed": -0.67}, {"member": "cell 3, site 165", "r²SCAN": 0.13, "HSE06": 0.02, "DD-PBE0": 0.04, "HISS": 0.36, "HSE06, relaxed": 0.02}, {"member": "cell 3, site 166", "r²SCAN": -0.34, "DD-PBE0": -0.42, "HISS": -0.36, "HSE06, relaxed": -0.46}, {"member": "cell 3, site 84", "r²SCAN": -0.21, "HSE06": -0.27, "DD-PBE0": -0.25, "HISS": -0.08, "HSE06, relaxed": -0.28}, {"member": "cell 4, site 133", "note": "Its trapped form is shallow in r²SCAN.", "r²SCAN": -0.44, "HSE06": -0.46, "HISS": -0.24, "HSE06, relaxed": -0.48}, {"member": "cell 4, site 160", "note": "Its trapped form is shallow in r²SCAN.", "HSE06": -0.18, "DD-PBE0": -0.16, "HISS": 0.08, "HSE06, relaxed": -0.19}, {"member": "cell 4, site 168", "note": "Its trapped form is shallow in r²SCAN.", "r²SCAN": -0.95, "HSE06": -0.94, "DD-PBE0": -0.9, "HISS": -0.65, "HSE06, relaxed": -0.98}, {"member": "cell 4, site 98", "note": "Its trapped form is shallow in r²SCAN.", "r²SCAN": 0.08, "HSE06": 0.18, "DD-PBE0": 0.21, "HISS": 0.39, "HSE06, relaxed": 0.16}, {"member": "cell 5, site 103", "note": "Its trapped form is shallow in r²SCAN.", "r²SCAN": -1.05, "HSE06": -1.03, "HISS": -0.94, "HSE06, relaxed": -1.0}, {"member": "cell 5, site 151", "note": "Its trapped form is shallow in r²SCAN.", "r²SCAN": -0.05, "HSE06": -0.02, "DD-PBE0": 0.03, "HISS": 0.39, "HSE06, relaxed": -0.02}, {"member": "cell 5, site 157", "r²SCAN": 0.09, "HSE06": -0.03, "DD-PBE0": -0.02, "HISS": 0.08}, {"member": "cell 5, site 165", "HSE06": -0.35, "DD-PBE0": -0.33, "HISS": -0.14, "HSE06, relaxed": -0.34}, {"member": "cell 6, site 143", "r²SCAN": -1.38, "HSE06": -1.75, "DD-PBE0": -1.75, "HISS": -1.96, "HSE06, relaxed": -1.74}, {"member": "cell 6, site 170", "r²SCAN": -0.5, "HSE06": -0.59, "DD-PBE0": -0.58, "HISS": -0.46, "HSE06, relaxed": -0.55}, {"member": "cell 6, site 173", "note": "Its trapped form is shallow in r²SCAN.", "r²SCAN": -0.28, "HSE06": -0.31, "DD-PBE0": -0.28, "HISS": -0.02}, {"member": "cell 6, site 86", "note": "Its trapped form is shallow in r²SCAN.", "r²SCAN": -0.06, "HSE06": -0.04, "DD-PBE0": -0.02, "HISS": 0.11, "HSE06, relaxed": -0.03}, {"member": "cell 7, site 106", "r²SCAN": -1.1, "HSE06": -1.11, "DD-PBE0": -1.09, "HISS": -0.79, "HSE06, relaxed": -1.08}, {"member": "cell 7, site 130", "r²SCAN": -0.83, "HSE06": -0.75, "DD-PBE0": -0.74, "HISS": -0.48, "HSE06, relaxed": -0.75}, {"member": "cell 7, site 164", "note": "Its trapped form is shallow in r²SCAN.", "r²SCAN": -0.49, "HSE06": -0.61, "DD-PBE0": -0.61, "HISS": -0.54, "HSE06, relaxed": -0.61}, {"member": "cell 7, site 169", "HSE06": -0.82, "DD-PBE0": -0.81, "HISS": -0.75, "HSE06, relaxed": -0.81}]}, {"quantity": "the barrier of the lowest hop found at charge +1 (the proton moves to another O), in eV"}, {"quantity": "the barrier of the lowest hop found at charge −1 (H moves among the metals), in eV"}, {"quantity": "the barrier of the lowest hop found at charge −1 (from H on metal to a hydroxyl), in eV"}]}